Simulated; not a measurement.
{"formula": "Rh2S3", "space_group": "Pbcn", "property": "Seebeck coefficient against doping and temperature", "of": {"carriers": "electrons"}, "method": {"name": "Boltzmann equation at a constant relaxation time, on r²SCAN's bands with spin–orbit coupling", "program": "The DFT code and BoltzTraP2 26.3.1", "known_error": "In our tests on 18 doped crystals with gaps under 1 eV in r²SCAN, it missed 76 measured coefficients by 24 μV/K in the median, and nine in ten by under 100. Our checks add no k-points between the lines that a note describes, so a value can occasionally be off by several times what they show, above all where many bands cross near an edge, as in a supercell."}, "notes": ["The undoped values hang on the gap, and the coefficient above all on the assumption that electrons and holes have the same relaxation time. At 300 K they hold only for a perfect crystal, since a real one's defects can outnumber so few carriers.", "Each mass is that of one parabolic band with as many electrons and the same conductivity or Seebeck coefficient. Those are of the electrons alone, and count the undoped crystal's own among them.", "The values without an axis are for grains of all orientations side by side.", "While one sign of carrier conducts, the coefficient depends on how the relaxation time changes with energy, and not on its length. The second set of values has scattering in proportion to the density of states, which in doped crystals missed measurements by more, nearly always falling short, and sometimes had the wrong sign.", "Doping only moves the Fermi level in the static crystal's bands, which is crude at 10²¹ per cm³. Phonon drag and polarons are left out, and whether the crystal can be so doped or so heated isn't calculated."], "caution": "Some of these results are doubtful; see the notes after them.", "structure": {"cell": {"a": 8.514, "b": 6.005, "c": 6.163}, "sites": [["Rh", "8d", 0.1064, 0.2487, 0.0327], ["S", "4c", 0, 0.548, 0.25], ["S", "8d", 0.1515, 0.1092, 0.3935]], "relaxed_in": "r²SCAN", "starting_structure": "a measured one from the Crystallography Open Database"}, "values": {"net_doping_per_cm3": [1e+18, 1e+19, 1e+20, 1e+21], "seebeck_coefficient_microvolt_per_K": {"300 K": [-575, -378, -195, -111], "600 K": [-80, -471, -333, -176], "900 K": [11, -87, -357, -214]}, "seebeck_coefficient_with_scattering_by_density_of_states_microvolt_per_K": {"300 K": [-519, -322, -128, -20], "600 K": [242, -265, -222, -83], "900 K": [190, 151, -187, -136]}, "seebeck_coefficient_by_axis_microvolt_per_K": {"a": {"300 K": [-550, -353, -163, -50], "600 K": [-202, -426, -263, -110], "900 K": [44, -51, -297, -165]}, "b": {"300 K": [-653, -456, -271, -144], "600 K": [-38, -520, -394, -204], "900 K": [-21, -122, -392, -235]}, "c": {"300 K": [-586, -389, -209, -127], "600 K": [-34, -481, -354, -189], "900 K": [13, -85, -366, -221]}}, "conductivity_over_relaxation_time_1e18_per_ohm_m_s": {"300 K": [0.021, 0.21, 2.0, 16], "600 K": [0.077, 0.19, 1.7, 16], "900 K": [0.67, 0.67, 1.7, 15]}, "conductivity_over_relaxation_time_by_axis_1e18_per_ohm_m_s": {"a": {"300 K": [0.032, 0.32, 2.9, 13], "600 K": [0.062, 0.19, 1.7, 10], "900 K": [0.47, 0.48, 1.2, 8.6]}, "b": {"300 K": [0.0069, 0.07, 0.79, 13], "600 K": [0.055, 0.12, 1.1, 13], "900 K": [0.52, 0.52, 1.3, 13]}, "c": {"300 K": [0.025, 0.24, 2.4, 23], "600 K": [0.11, 0.26, 2.4, 24], "900 K": [1.0, 1.0, 2.5, 23]}}, "undoped_seebeck_coefficient_microvolt_per_K": {"300 K": 185, "600 K": 65, "900 K": 22}, "undoped_seebeck_coefficient_with_scattering_by_density_of_states_microvolt_per_K": {"300 K": 577, "600 K": 304, "900 K": 194}, "undoped_seebeck_coefficient_by_axis_microvolt_per_K": {"a": {"300 K": -338, "600 K": -69, "900 K": 55}, "b": {"300 K": 526, "600 K": 109, "900 K": -10}, "c": {"300 K": 343, "600 K": 109, "900 K": 23}}, "undoped_conductivity_over_relaxation_time_1e18_per_ohm_m_s": {"300 K": 0.00035, "600 K": 0.079, "900 K": 0.67}, "undoped_conductivity_over_relaxation_time_by_axis_1e18_per_ohm_m_s": {"a": {"300 K": 0.0003, "600 K": 0.058, "900 K": 0.47}, "b": {"300 K": 0.00023, "600 K": 0.058, "900 K": 0.52}, "c": {"300 K": 0.00052, "600 K": 0.12, "900 K": 1.0}}, "undoped_carriers_of_each_sign_per_cm3": {"300 K": 6200000000000000.0, "600 K": 1.7e+18, "900 K": 1.8e+19}, "fermi_level_above_the_conduction_band_bottom_eV": {"300 K": [-0.11, -0.05, 0.02, 0.14], "600 K": [-0.25, -0.17, -0.05, 0.1], "900 K": [-0.27, -0.25, -0.14, 0.06]}, "conductivity_mass_in_electron_masses": {"300 K": [1.3, 1.3, 1.4, 1.7], "600 K": [1.6, 1.6, 1.6, 1.8], "900 K": [1.8, 1.8, 1.8, 1.9]}, "seebeck_mass_in_electron_masses": {"300 K": [1.9, 1.9, 2.0, 4.1], "600 K": [3.0, 3.0, 3.1, 3.9], "900 K": [3.4, 3.4, 3.4, 3.6]}, "highest_power_factor_over_relaxation_time_1e10_W_per_m_K2_s": {"300 K": 20, "600 K": 49, "900 K": 68}, "doping_at_that_power_factor_per_cm3": {"300 K": 1e+21, "600 K": 1e+21, "900 K": 1e+21}, "seebeck_coefficient_at_that_power_factor_microvolt_per_K": {"300 K": -111, "600 K": -176, "900 K": -214}, "gap_of_these_bands_eV": 0.45}, "ground_state": {"method": "r²SCAN", "program": "dft", "energy_above_hull_meV_per_atom": 0, "magnetic_order": "none"}, "notes_on_the_results": {"notes": ["The undoped crystal's own electrons and holes change the coefficient by 10 μV/K or more up to 10¹⁹ per cm³ at 600 K and up to 10²⁰ at 900 K, and the second set's often at heavier doping and lower temperature too. Those values, of which some even have their sign reversed, hang on the gap, and on giving electrons and holes the same relaxation time. r²SCAN usually makes a gap too narrow.", "The bands have a gap of 0.45 eV, against a gap of 0.46 eV without spin–orbit coupling.", "Within 0.3 eV of their bottom, the conduction bands have minima at Γ (one valley) and at a point near k = (0.5, 0.5, 0.37) (2 valleys, 0.18 eV higher). Here k is in the reciprocal axes of the conventional cell. Valleys with a barrier of under 15 meV between them count as one. Where two bands cross, the interpolation can make the crossing look like a valley.", "The sums count the calculated bands' states within 1.2 eV of the band edges, with BoltzTraP2's limit on the Fermi function's argument (fd._FD_XMAX) set to 60. For the second set, our script finds the mean squared velocity at each energy in bins of 0.005 meV, on up to eight randomly shifted k-meshes.", "BoltzTraP2 interpolated the bands from 440 k-points that symmetry leaves distinct, and misses further points near the edges by about 1 meV. The crystal's lattice planes lie up to 8.5 Å apart, so each k-point near a band edge was put on a line of 12 across the zone, at right angles to those planes. As a check, the sums were repeated with lines of half as many, and with a Fourier series that is smoother from one line to the next, each time with other random shifts. That changes the given tables of Seebeck coefficients and conductivities by 3% or less, with a coefficient's size taken as at least 86 μV/K and at most 500.", "The highest power factor is sought among the dopings of 10¹⁷ to 10²¹ per cm³ that give the coefficient the carriers' own sign, and leave the Fermi level within 0.5 eV of the gap. At 300, 600 and 900 K it is still rising at one of those limits.", "The remaining notes are on the crystal's structure and ground state.", "In r²SCAN, a gap as narrow as this crystal's is often half the real one, or less."]}, "run_times": {"this_property": ["r²SCAN+SOC single point with band energies, 3 runs (20 atoms, 72 k-points): from 17 s (bands at 32 k-points) to 1.8 min (bands at 44 k-points) on 16 vCPUs, summing to 3.8 min.", "r²SCAN+SOC single point with band energies, 2 runs (20 atoms, 72 k-points, bands at 140 k-points): 69 s to 1.7 min each on 16 vCPUs (Intel Xeon).", "BoltzTraP2, band interpolation and Boltzmann transport, 3 runs (20 atoms, 17 bands): from 16 s (440 irreducible k-points) to 17 s (297 irreducible k-points) on 4 vCPUs (AMD EPYC), summing to 50 s.", "BoltzTraP2, band interpolation and search for valleys (20 atoms, 17 bands, 166 irreducible k-points): 2 s on 4 vCPUs (AMD EPYC).", "Together these used 1.8 vCPU-hours."]}}